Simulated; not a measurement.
{"material": "amorphous Hf₅₀Al₂₅La₂₅ oxynitride with 11% N", "family": "amorphous high-κ oxides", "design": {"base": "Hf", "second": "La", "second_percent": 25, "third": "Al", "third_percent": 25, "fourth": null, "fourth_percent": 0, "nitrogen": 11}, "nominal_atomic_percent": {"Al": 9.4, "Hf": 18.81, "La": 9.4, "N": 6.86, "O": 55.53}, "method": "One cell of this glass, which learned potentials quenched from the melt and DFT then relaxed. One cell's values scatter about the glass's. Springs kept the hot anions from pairing. So fast a quench leaves more disorder than a real glass has, and the composition may really crystallise or unmix. VASP then calculated the cells in r²SCAN+rVV10 at one k-point, without spin. A learned potential proposes how the ions follow a strain or a field, and directions in which it slides are pinned. That can leave one cell's modulus a fifth too high. The moduli are Voigt's averages, an upper bound. Neighbours are counted within 1.32 times the cation's usual distance to its three nearest anions, and their means are over the cations. The mean bond length averages each kind of bond's median. The formation energy is from the elements' crystals and molecules, with no correction. The electrons' responses are plain r²SCAN's. The spectrum is of independent electrons on a finer mesh, with the empty bands raised by HSE06's shift. Tauc's line is fitted where α is 30,000 to 200,000 per cm, and no gap is given where it ends well below the cells' lowest transitions. The index is at 633 nm, from ε∞ in a finite field, with that spectrum's dispersion.", "check_against_measurements": {"summary": "Against measurements on dense films and bulk glasses of oxides and oxynitrides, this method's mean error, and its root-mean-square error in a change, were: density 1% low and 5% (45 cases); Young's modulus 18% low and 21% (29 cases); index 1% high and 3% (34 cases); dielectric constant κ 3% low and 37% (76 cases); Tauc gap 13% low and 23% (31 cases, and 1 with no value). Over amorphous materials of all sorts, they were 1% high and 2% for 50 bond lengths, and 1% high and 13% for 53 coordination numbers. No formation energy or thermal conductivity was compared.", "properties": {"density": {"bar": "met", "least_change_taken_as_resolved": "12%"}, "Young's modulus": {"bar": "missed, with an error in a change of 21% (23% among films), against a bar of 11% and 64% for predicting no change", "least_change_taken_as_resolved": "26%"}, "refractive index": {"bar": "missed, with an error in a change of 4.1% among films, against a bar of 3.5% and 19% for predicting no change", "least_change_taken_as_resolved": "7%"}, "dielectric constant κ": {"bar": "missed, with an error in a change of 37% (45% among films), against a bar of 15% and 90% for predicting no change", "least_change_taken_as_resolved": "57%"}, "Tauc gap": {"bar": "missed, with an error in a change of 23%, against a bar of 9% and 39% for predicting no change", "least_change_taken_as_resolved": "26%"}, "mean bond length": {"bar": "missed, with an error in a change of 2.7% among films, against a bar of 2% and 22% for predicting no change", "least_change_taken_as_resolved": "4%"}, "mean coordination number": {"bar": "missed, with an error in a change of 13% (15% among films), against a bar of 10% and 69% for predicting no change", "least_change_taken_as_resolved": "17%"}}}, "atoms_in_the_cell": {"Al": 10, "Hf": 19, "La": 9, "N": 7, "O": 56}, "density_g_per_cm3": 7.451, "youngs_modulus_gpa": 140.283, "mean_coordination": 6.026, "mean_bond_length_angstrom": 2.168, "formation_energy_ev_per_atom": -3.393, "static_dielectric_constant": 18.509, "refractive_index": 2.073, "tauc_gap_ev": 4.494, "bulk_modulus_gpa": 122.353, "shear_modulus_gpa": 53.588, "electronic_dielectric_constant": 4.159, "hse06_gap_between_levels_at_gamma_ev": 4.533, "failures": [], "structure_from_the_learned_potential": {"cubic_cell_side_angstrom": 11.002, "positions_angstrom": {"Al": [[7.752, 8.674, 9.166], [6.557, 2.119, 8.794], [10.345, 5.144, 0.465], [0.825, 4.452, 5.035], [8.931, 8.856, 5.133], [4.878, 4.233, 8.253], [1.265, 1.428, 9.786], [1.293, 5.178, 2.234], [6.228, 5.782, 3.599], [4.943, 8.937, 7.882]], "Hf": [[6.804, 3.978, 1.226], [8.223, 7.073, 1.023], [10.56, 0.291, 4.993], [10.957, 8.319, 2.94], [9.318, 3.488, 3.073], [8.815, 0.316, 7.905], [5.779, 8.696, 3.402], [10.181, 9.952, 10.986], [6.806, 6.742, 6.934], [2.92, 9.149, 2.013], [8.111, 4.977, 9.329], [4.514, 0.72, 3.168], [2.387, 9.258, 9.498], [8.927, 1.89, 10.67], [8.242, 0.526, 2.745], [3.966, 3.898, 2.707], [9.562, 6.02, 5.494], [10.643, 3.188, 7.459], [2.282, 4.166, 10.295]], "La": [[3.103, 1.821, 6.741], [1.259, 1.354, 1.902], [10.699, 7.347, 8.528], [2.354, 9.307, 5.581], [4.791, 6.905, 10.938], [5.943, 10.498, 0.277], [6.265, 10.782, 5.839], [6.683, 3.327, 5.496], [3.48, 6.037, 5.694]], "N": [[4.051, 9.859, 3.896], [4.894, 7.275, 7.142], [6.608, 4.722, 7.814], [9.268, 9.664, 9.113], [10.804, 0.937, 10.746], [6.36, 10.802, 2.721], [10.024, 4.092, 4.859]], "O": [[9.264, 10.056, 3.623], [9.229, 2.224, 8.641], [10.354, 1.511, 3.285], [2.729, 4.786, 1.251], [4.211, 10.253, 6.942], [9.021, 7.658, 6.591], [10.39, 1.255, 6.782], [0.621, 6.055, 5.83], [0.56, 8.798, 10.137], [9.574, 8.515, 1.354], [1.95, 8.229, 7.9], [2.764, 8.145, 0.275], [4.867, 2.439, 8.542], [7.776, 6.972, 8.692], [7.099, 8.745, 4.982], [4.926, 4.52, 4.347], [2.043, 4.779, 3.784], [5.31, 2.639, 1.832], [1.932, 8.069, 3.457], [1.553, 0.436, 5.229], [9.527, 3.858, 10.497], [0.866, 9.916, 1.852], [8.506, 0.016, 0.77], [7.15, 1.501, 7.197], [8.041, 1.858, 4.263], [8.821, 10.436, 6.103], [4.919, 8.609, 1.543], [2.264, 2.296, 10.98], [7.028, 7.151, 2.61], [7.341, 0.741, 9.621], [3.958, 4.976, 9.588], [7.089, 8.449, 10.816], [4.474, 9.092, 9.576], [1.159, 2.929, 8.786], [0.272, 6.523, 1.925], [4.963, 7.018, 4.153], [7.303, 4.23, 3.252], [3.017, 2.191, 3.172], [9.458, 6.419, 10.436], [0.804, 5.379, 10.369], [9.642, 4.989, 7.691], [7.06, 3.206, 10.182], [8.247, 2.42, 1.562], [7.376, 5.772, 5.235], [6.942, 5.653, 10.943], [0.003, 9.27, 5.052], [6.689, 9.372, 7.933], [3.54, 0.024, 1.431], [9.512, 7.381, 4.057], [8.893, 5.172, 1.68], [4.941, 1.564, 5.049], [1.263, 3.254, 6.197], [5.331, 5.272, 1.895], [2.111, 0.179, 8.927], [3.831, 4.126, 6.852], [0.1, 3.886, 1.844]]}}, "structure_relaxed_by_dft": {"cubic_cell_side_angstrom": 10.959, "positions_angstrom": {"Al": [[7.699, 8.474, 9.002], [6.569, 2.196, 8.733], [10.276, 5.242, 0.41], [0.862, 4.462, 5.046], [9.079, 8.842, 5.13], [4.835, 3.948, 8.326], [1.218, 1.466, 9.736], [1.298, 5.256, 2.213], [6.233, 5.749, 3.621], [4.868, 9.02, 7.84]], "Hf": [[6.789, 3.966, 1.267], [8.128, 7.066, 0.97], [10.552, 0.322, 5.0], [10.888, 8.286, 2.888], [9.359, 3.604, 3.034], [8.808, 0.337, 7.898], [5.774, 8.69, 3.327], [10.041, 9.901, 10.889], [6.697, 7.307, 6.465], [2.92, 9.087, 1.974], [8.016, 4.926, 9.191], [4.479, 0.763, 3.1], [2.367, 9.303, 9.474], [8.84, 1.927, 10.646], [8.222, 0.553, 2.767], [3.915, 3.931, 2.714], [9.51, 5.965, 5.623], [10.612, 3.209, 7.391], [2.211, 4.172, 10.264]], "La": [[3.094, 1.668, 6.779], [1.217, 1.32, 1.903], [10.756, 7.306, 8.506], [2.364, 9.198, 5.503], [4.78, 6.883, 10.749], [5.935, 10.514, 0.182], [6.335, 10.829, 5.701], [6.596, 3.307, 5.558], [3.492, 5.929, 5.843]], "N": [[4.022, 9.779, 3.796], [4.788, 7.327, 7.176], [6.636, 4.011, 8.0], [9.184, 9.536, 9.044], [10.705, 0.909, 10.65], [6.34, 10.701, 2.714], [10.015, 4.067, 4.902]], "O": [[9.29, 10.018, 3.593], [9.16, 2.311, 8.596], [10.277, 1.569, 3.331], [2.713, 4.835, 1.22], [4.169, 10.297, 6.853], [9.054, 7.713, 6.601], [10.425, 1.257, 6.807], [0.676, 6.019, 5.937], [0.565, 8.819, 10.123], [9.464, 8.513, 1.357], [1.978, 8.26, 7.877], [2.779, 8.101, 0.203], [4.767, 2.176, 8.663], [7.468, 6.806, 8.402], [7.196, 8.706, 4.971], [4.896, 4.56, 4.332], [2.038, 4.829, 3.765], [5.311, 2.617, 1.964], [1.921, 7.927, 3.368], [1.586, 0.401, 5.17], [9.42, 3.921, 10.471], [0.892, 9.879, 1.882], [8.409, 0.057, 0.765], [7.134, 1.383, 7.164], [7.841, 1.64, 4.408], [8.875, 10.398, 6.097], [4.908, 8.467, 1.529], [2.185, 2.31, 0.014], [7.012, 7.107, 2.628], [7.373, 0.74, 9.527], [3.898, 4.89, 9.501], [7.005, 8.366, 10.661], [4.473, 9.237, 9.535], [1.135, 2.975, 8.764], [0.216, 6.528, 1.777], [5.23, 7.042, 4.494], [7.337, 4.257, 3.323], [2.958, 2.205, 3.105], [9.349, 6.51, 10.327], [0.752, 5.431, 10.224], [9.589, 5.009, 7.654], [6.954, 3.008, 10.415], [8.297, 2.439, 1.676], [7.398, 5.717, 5.413], [6.885, 5.598, 10.863], [0.033, 9.227, 5.041], [6.665, 9.248, 7.733], [3.521, 0.012, 1.371], [9.553, 7.301, 4.1], [8.835, 5.208, 1.649], [4.864, 1.541, 4.987], [1.333, 3.255, 6.182], [5.306, 5.276, 1.916], [2.082, 0.245, 8.858], [4.002, 3.965, 6.8], [0.115, 3.944, 1.831]]}}, "run_times": ["melt and quench on the learned potential PET-MAD-S 1.6, 6 runs (101 atoms): 5,602 to 10,683 s each on 4 vCPUs (AMD EPYC, Intel Xeon).", "r²SCAN+rVV10 relaxation in VASP, 6 runs (101 atoms): 325 to 2,528 s each on 16 vCPUs (AMD EPYC, Intel Xeon).", "r²SCAN response to a field in VASP, 4 runs (101 atoms): 2,029 to 5,163 s each on 16 vCPUs (AMD EPYC).", "r²SCAN+rVV10 force constants in VASP, 4 runs (101 atoms): 985 to 2,303 s each on 16 vCPUs (AMD EPYC).", "r²SCAN+rVV10 elastic constants in VASP, 6 runs (101 atoms): 1,038 to 3,242 s each on 16 vCPUs (AMD EPYC, Intel Xeon).", "HSE06 levels in VASP, 4 runs (101 atoms): 221 to 452 s each on 16 vCPUs (AMD EPYC, Intel Xeon).", "r²SCAN optical spectrum in VASP, 4 runs (101 atoms): 715 to 845 s each on 16 vCPUs (AMD EPYC, Intel Xeon)."]}